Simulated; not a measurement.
{"formula": "MnPSe3", "space_group": "R-3", "property": "relaxed structure and ground state", "method": {"name": "optB86b-vdW", "program": "VASP 6.6.1", "in_general": "The crystal is relaxed with density functional theory in VASP, a plane-wave PAW code, using optB86b-vdW, a nonlocal van der Waals functional, with spin. DFT starts from a learned potential's guess (PET-MAD or PET-OMat) where that lies near the starting structure, and from the starting structure too where the guess goes far. A few collinear magnetic orders are tried wherever a moment survives, and the relaxation keeps the starting symmetry unless such an order lowers it. All this is at 0 K, for perfectly ordered crystals, without zero-point energy, spin–orbit coupling or a Hubbard U. VASP gives the energies, forces and stresses, and our own optimiser moves the atoms and the cell, with the stress corrected for the finite cutoff.", "caveats": ["This functional's exchange is a GGA's, which makes a magnetic insulator's gap far too narrow, or closes it. In our test rev-vdW-DF2 gave NiCl₂ 1.0 eV, where HSE06 gave 4.2."]}, "notes": ["This functional's exchange is a GGA's, which makes a magnetic insulator's gap far too narrow, or closes it. In our test rev-vdW-DF2 gave NiCl₂ 1.0 eV, where HSE06 gave 4.2."], "values": {"volume_Å3_per_atom": 22.99, "density_g_per_cm3": 4.66, "formation_energy_eV_per_atom": -0.243, "band_gap_eV": 0.8, "least_direct_gap_eV": 0.97, "magnetic_order": "antiferromagnetic", "net_spin_moment_μB_per_formula_unit": 0.0, "largest_atomic_spin_moment_μB": 4.16}, "structure": {"cell": {"a": 6.344, "c": 19.79}, "sites": [["Mn", "6c", 0, 0, 0.1675], ["P", "6c", 0, 0, 0.4435], ["Se", "18f", -0.007, 0.329, 0.2521]], "relaxed_in": "optB86b-vdW", "starting_structure": "a calculated one from the Materials Project", "before_relaxation": {"space_group": "R-3", "cell": {"a": 6.4, "c": 20.716}, "sites": [["Mn", "6c", 0, 0, 0.1676], ["P", "6c", 0, 0, 0.4464], ["Se", "18f", 0.0017, 0.3378, 0.2488]]}}, "notes_on_the_results": {"notes": ["Relaxed MnPSe₃: space group R-3, 10 atoms in the primitive cell, 22.99 Å³ per atom, 4.66 g/cm³", "Neighbours: Mn has 6 Se at 2.69 Å [MnSe₆ octahedron, angles 84 to 96°]. P has 3 Se at 2.23 Å and 1 P at 2.24 Å. Se has 1 P at 2.23 Å and 2 Mn at 2.69 Å. The shortest Mn–Mn distance is 3.66 Å.", "The strongest bonds, judged by their lengths, form layers, and the shortest contact between those is Se–Se at 3.83 Å.", "Formation energy: −0.243 eV per atom, from antiferromagnetic γ-Mn (space group I4/mmm, not its usual form), black P (space group Cmce; measured enthalpies usually start from red P or else from white P, which lies higher) and trigonal Se (space group P3_121).", "Magnetism: antiferromagnetic, with no net moment. Spins are opposed in all of the Mn–Mn pairs at 3.66 Å. The spins form alternating (101) layers, 1.8 to 3.5 Å apart. The moments within atomic spheres, whose radii are about 0.4 of each atom's shortest bond and so grow with it, are Mn ±4.16 μB.", "This is the lowest state found from eight collinear starts. On the structure relaxed from parallel spins, rougher runs with fewer k-points give the states these energies in meV per Mn, by the share of Mn–Mn pairs that are opposed: this order (all at 3.66 Å and all at 6.65 Å), −81; all at 3.66 Å and none at 6.65 Å, −79; 1/3 at 3.66 Å and all at 6.65 Å, −51; 1/3 at 3.66 Å and none at 6.65 Å, −50; parallel, 0. With each relaxed and with the full k-points, this state lies 83 meV per Mn below parallel spins. The list leaves out further states, from −44 up. In the list, the state at 0 is a metal.", "Band gap (optB86b-vdW): 0.80 eV, indirect, from a point near k = (0.27, −0.14, 0.2) to a point near k = (0.34, 0.3, 0.13). The least direct gap is 0.97 eV, at a point near k = (0.57, −0.26, 0.72). Here k is in the reciprocal axes of the conventional cell."]}, "run_times": {"this_calculation": ["VASP, optB86b-vdW single point, 4 runs (10 atoms, spin-polarised, light settings): from 40 s (25 k-points) to 2.8 min (128 k-points) on 16 vCPUs, summing to 7.3 min.", "VASP, optB86b-vdW single point, 6 runs (20 atoms, spin-polarised, light settings): from 2.0 min (50 k-points) to 5.4 min (64 k-points) on 32 vCPUs, summing to 23 min.", "The learned potential PET-OMat, finite-difference Hessian to precondition DFT's relaxation, 5 runs (10 atoms): 8 to 10 s each on 4 vCPUs (AMD EPYC), summing to 46 s.", "VASP, optB86b-vdW relaxation, 5 runs (10 atoms, spin-polarised): from 4.2 min (50 k-points, 4 steps) to 14 min (81 k-points, 7 steps) on 16 vCPUs, summing to 45 min.", "VASP, optB86b-vdW single point with band energies (10 atoms, 98 k-points, bands at 189 k-points, spin-polarised): 7.5 min on 16 vCPUs (AMD EPYC).", "Together these used 28 vCPU-hours."]}}